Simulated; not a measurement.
{"formula": "Ca2Rh4SbAs3", "space_group": "P-4m2", "property": "relaxed structure and formation energy", "method": {"name": "r²SCAN", "program": "dft", "known_error": "On compounds other than oxides and halides in our tests, it missed measured formation enthalpies by 0.06 eV per atom and volumes by 1.6% on average. Its competing phases and elements may have used any of our builds. Put on one zero, their energies agreed within 0.13 meV per atom in nine of ten, but about one magnetic run in fifty ended in another state."}, "notes": ["A learned potential took the relaxation's first steps, and DFT finished it. No distortion of lower symmetry was looked for, except any that an order of spins or orbitals brings, so the crystal may be unstable against one.", "The values with spin–orbit coupling rest on a further run, with no atom moved. All the others leave it out.", "The hull is built from a list of measured and predicted phases of these elements, in the same method. Most of those were relaxed by a learned potential and then loosely by DFT, which in a few left the potential's cell as it was.", "In our tests the cohesive energies of 22 transition metals missed by 0.4 eV per atom on average, and a compound carries its elements' errors in proportion.", "The states at the Fermi level are averaged over about 0.1 eV.", "A label such as Rh1 counts that element's sites, in the structure's order.", "Our list of phases has no other structure of this formula, so none was compared."], "values": {"formation_energy_eV_per_atom": -0.782, "energy_above_hull_meV_per_atom": 84, "cohesive_energy_eV_per_atom": 4.49, "band_gap_eV": 0.0, "states_at_fermi_level_per_eV_per_atom": 0.49, "unenhanced_sommerfeld_coefficient_mJ_per_K2_per_mol_of_atoms": 1.16, "density_g_per_cm3": 7.47, "volume_Å3_per_atom": 18.64, "magnetic_order": "none", "formation_energy_with_spin_orbit_eV_per_atom": -0.779, "band_gap_with_spin_orbit_eV": 0.0, "states_at_fermi_level_with_spin_orbit_per_eV_per_atom": 0.49, "dimensions_of_bonding": 3, "is_polar": false, "nearest_neighbours_Å": {"Rh–As": 2.4, "Rh–Sb": 2.57, "Ca–As": 3.21}, "neighbours": {"Ca": "6 As (4 at 3.21 and 2 at 3.42 Å), 8 Rh (4 at 3.23 and 4 at 3.29 Å) and 2 Sb at 3.42 Å [CaAs₆ trigonal prism; 1 more As at 3.88 Å]", "Rh1 and Rh2": "4 As at 2.51 Å and 4 Rh at 2.99 Å [RhAs₄ tetrahedron, angles 107 to 115°]", "Rh3": "3 As (1 at 2.40 and 2 at 2.57 Å) and 2 Sb at 2.57 Å [RhAs₃, flat, with angles of 111 and 125°]", "Sb": "4 Rh at 2.57 Å, 4 As at 2.99 Å and 4 Ca at 3.42 Å", "As1": "4 Rh at 2.57 Å, 4 Sb at 2.99 Å and 4 Ca at 3.42 Å", "As2": "5 Rh (1 at 2.40 and 4 at 2.51 Å) and 4 Ca at 3.21 Å"}, "lowest_mixture_of_other_formulas": [{"formula": "Ca5Rh19As12", "space_group": "P-62m", "share_of_atoms": 0.63, "formation_energy_eV_per_atom": -0.804, "structure_is_by_analogy": true}, {"formula": "Ca5As4", "space_group": "Cmce", "share_of_atoms": 0.203, "formation_energy_eV_per_atom": -1.354, "structure_is_by_analogy": true}, {"formula": "RhSb2", "space_group": "P2_1/c", "share_of_atoms": 0.098, "formation_energy_eV_per_atom": -0.505, "structure_is_from": "the Materials Project"}, {"formula": "RhSb", "space_group": "Pnma", "share_of_atoms": 0.07, "formation_energy_eV_per_atom": -0.524, "structure_is_from": "the Materials Project"}], "energy_above_that_mixture_meV_per_atom": 84}, "structure": {"cell": {"a": 4.224, "c": 10.446}, "sites": [["Ca", "2g", 0, 0.5, 0.242], ["Rh", "1a", 0, 0, 0], ["Rh", "1b", 0.5, 0.5, 0], ["Rh", "2g", 0, 0.5, 0.64], ["Sb", "1c", 0.5, 0.5, 0.5], ["As", "1d", 0, 0, 0.5], ["As", "2g", 0, 0.5, 0.8702]], "relaxed_in": "r²SCAN", "before_relaxation": {"source": "a calculated one from the Alexandria database", "space_group": "P-4m2", "cell": {"a": 4.258, "c": 10.536}, "sites": [["Ca", "2g", 0, 0.5, 0.2424], ["Rh", "1a", 0, 0, 0], ["Rh", "1b", 0.5, 0.5, 0], ["Rh", "2g", 0, 0.5, 0.6412], ["Sb", "1c", 0.5, 0.5, 0.5], ["As", "1d", 0, 0, 0.5], ["As", "2g", 0, 0.5, 0.8707]]}}, "notes_on_the_results": {"notes": ["Through its 6 As, Ca shares faces with 2 Ca, edges with 2 Ca, 9 Rh and 2 Sb, and corners with 8 Ca (Ca–As–Ca 128 to 137°), 10 Rh and 4 Sb. Through their 4 As, Rh1 and Rh2 each share edges with 4 Ca and 4 Rh, and corners with 8 Ca and 8 Rh (Rh–As–Rh 115 to 123°). Through its 3 As, Rh3 shares edges with 5 Ca and 2 Sb, and corners with 2 Ca, 10 Rh (Rh–As–Rh 109 to 123°) and 4 Sb. Through its 4 As, Sb shares edges with 4 Ca, 4 Rh and 4 Sb, and corners with 8 Ca, 8 Rh and 4 Sb (Sb–As–Sb 180°).", "The formation energy is relative to fcc Ca, fcc Rh, rhombohedral Sb and black As (not its usual form).", "No lower state came from starting with parallel or opposed spins."]}, "run_times": {"relaxation_and_ground_state": ["The learned potential PET-MAD, first guess at the structure, which DFT may not use (10 atoms): 12 s on 4 vCPUs (AMD EPYC).", "r²SCAN single point, 9 runs (10 atoms): from 11 s (196 k-points, light settings) to 22 s (196 k-points, spin-polarised, light settings) on 4 vCPUs (AMD EPYC), summing to 2.5 min.", "r²SCAN single point, 3 runs (20 atoms, spin-polarised, light settings): from 28 s (98 k-points) to 30 s (128 k-points) on 16 vCPUs (AMD EPYC), summing to 86 s.", "r²SCAN relaxation (10 atoms, 196 k-points, 6 steps): 32 s on 4 vCPUs (AMD EPYC).", "r²SCAN single point with band energies (10 atoms, 256 k-points, bands at 126 k-points): 18 s on 16 vCPUs (AMD EPYC).", "r²SCAN single point with density of states (10 atoms, 147 k-points, 1,176-point k-mesh for the density of states): 39 s on 4 vCPUs (AMD EPYC).", "r²SCAN+SOC single point with density of states (10 atoms, 147 k-points, 1,176-point k-mesh for the density of states): 32 s on 16 vCPUs (AMD EPYC).", "Together these used 52 vCPU-minutes."]}}